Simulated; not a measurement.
{"formula": "KAg5S3", "space_group": "P-62c", "property": "point defect", "of": {"defect": "Cl on S's site", "site": ["S", "6h", 0.0895, 0.8728, 0.25]}, "method": {"name": "r²SCAN supercell at one k-point, searched from several starting structures in PBEsol, corrected for its size, and set against HSE06's band edges", "program": "VASP 6.6.1, with our DFT code for the band edges and the permittivity, and pydefect 0.10.1 for the correction"}, "notes": ["Only the nearest neighbours are listed, so longer bonds may be left out.", "The remaining notes are on the crystal's structure and ground state.", "r²SCAN puts Cu's and Ag's filled d levels too high, so such a compound's gap is typically 0.6 to 1.1 eV too narrow, and can close."], "caution": "Some of these results are doubtful; see the notes after them.", "values": {"stable_charges": null, "transition_levels": null, "formation_energy_with_fermi_level_at_valence_band_top_eV": null, "formation_energy_with_fermi_level_in_mid_gap_eV": null}, "structure": {"cell": {"a": 13.358, "c": 7.929}, "sites": [["K", "2a", 0, 0, 0], ["K", "4f", "1/3", "2/3", 0.0006], ["Ag", "6g", 0.475, 0, 0], ["Ag", "6h", 0.3085, 0.0036, 0.25], ["Ag", "6h", 0.3574, 0.3579, 0.25], ["Ag", "12i", 0.1541, 0.8208, 0.0004], ["S", "6h", 0.0895, 0.8728, 0.25], ["S", "6h", 0.1167, 0.5397, 0.25], ["S", "6h", 0.449, 0.2239, 0.25]], "relaxed_in": "r²SCAN", "starting_structure": "a measured one from the Crystallography Open Database"}, "ground_state": {"method": "r²SCAN", "program": "our DFT code", "energy_above_hull_meV_per_atom": 0, "magnetic_order": "none"}, "notes_on_the_results": {"notes": ["Charges from +1 to −1 were calculated, in a supercell of 108 atoms whose images lie 13.4 Å apart. There, at one mean-value k-point, away from Γ, VASP relaxed 13 defect structures with PBEsol, and then, with r²SCAN, the best at each charge that the defect held. A relaxation stops, often at its first step in the second functional, once it is predicted to gain under 4 meV more in the first or 8 meV in the second, and that gain is counted. One that runs out of steps may have up to 50 meV left. The size correction (after Kumagai and Oba) uses a static permittivity of 8.8 to 10.4 by axis. Of three sites it is on the one that is lowest at a charge of +1, by 0.02 and 0.07 eV in PBEsol. Its other charges were started only there, and on another site its levels may differ.", "The band edges are HSE06's, by our DFT code, 1.2 eV apart. Aligned by the mean electrostatic potential, HSE06's valence-band top lies 0.45 eV below r²SCAN's, and its conduction-band bottom 0.03 eV below r²SCAN's, whose gap is 0.79 eV with the supercell's settings. Unless it is said below, a deep level stays put while those edges move, so its depth changes by that edge's shift.", "The defect's levels aren't settled, since at a charge of 0 and −1 the whole cell rearranged. Started from the same rearrangement, the perfect supercell gains nothing that matters in PBEsol, so the rearrangement is the defect's own, and reaches too far for this cell.", "The study goes on without counting those runs of the defect, so none of the numbers below is settled. That leaves no calculated state at a charge of 0, though one there may be stable. It may lie far lower, so any formation energy below may be far too high, and any charge beyond those that were calculated is a guess. As the Fermi level rises through the gap, the defect's charge goes from +1 to 0. (+1/0) isn't settled: at a charge of 0, a state that holds its electron may be missing. It isn't known whether the defect can turn negative.", "At a charge of +1, it has 2 Ag at 2.47 Å and 2 K at 3.15 Å, where S had 4 Ag at 2.40 to 2.69 Å and 2 K at 3.21 Å (of which 2 Ag are now 3.20 to 3.46 Å away), and lies 0.3 Å off the site, and one Ag atom has moved 0.8 Å away from the defect's site.", "Formation energy, not settled: 1.10 eV with the Fermi level in mid-gap (0.49 eV at the valence-band top and 1.67 eV or less at the conduction-band bottom), under the conditions of growth that favour the defect most, with chemical potentials, counted from the elements at 0 K, of −1.95 eV for Cl and −0.37 eV for S, in equilibrium with elemental Ag, solid Ag₂S from the Materials Project and solid KCl from the Materials Project.", "At a charge of 0 and −1 at least one starting structure didn't settle, or rearranged the whole cell, and is left out.", "These further numbers aren't settled. With a calculated band mass of 0.18 free-electron masses, a hydrogen-like model would bind the electron at a charge of 0 by roughly 0.026 eV."], "on_the_method": {"known_error": "Twenty donors' levels were 0.15 eV from measured ones on average, but the seven deeper than 0.1 eV were 0.4 off and the worst 1.4; formation energies were 0.5 eV off for Schottky and Frenkel pairs, nearly all in halides, and a like calculation of neutral oxygen vacancies was 0.8 eV off."}}, "run_times": {"this_property": ["Our DFT code, r²SCAN single point (54 atoms, 12 k-points): 67 s on 4 vCPUs (Intel Xeon).", "Our DFT code, HSE06 single point, 2 runs (54 atoms, 12 k-points): 7.3 to 8.2 min each on 32 vCPUs (Intel Xeon).", "Our DFT code, r²SCAN single point with band energies (54 atoms, 36 k-points, bands at 4 k-points): 53 s on 16 vCPUs (Intel Xeon).", "Our DFT code, r²SCAN DFPT Γ-point phonons, permittivity and Born charges with their ground state (54 atoms, 36 k-points, 96-point k-mesh for the density and further k-points of its own for the field's response): 31 min on 16 vCPUs (Intel Xeon).", "pydefect, finite-size charge corrections, 12 runs: 2 to 4 s each on 4 vCPUs (AMD EPYC), summing to 32 s.", "Its runs, timed or not, include those on the perfect crystal, and any on an element, but not those behind its hull of competing phases."]}}